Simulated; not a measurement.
{"formula": "InSiTe3", "space_group": "P-31m", "property": "vacancy", "of": {"defect": "Si vacancy", "charge": 0}, "method": {"name": "r²SCAN+rVV10 supercell, relaxed in a fixed cell", "program": "dft", "known_error": "In 25 pure metals the vacancy's energy was 0.3 eV from the measured one on average and up to 1.1 eV off, and five vacancies other than O's in compounds with a gap were 0.2 to 1.1 eV too low; no alloy or metallic compound was checked, and of magnetic compounds only two oxides, whose O vacancies were 0.3 and 0.9 eV too high."}, "notes": ["It is in a supercell of 60 atoms that repeats every 12.3 Å.", "In the compound the chemical potential of Si is at most its element's, and wherever it is lower, the vacancy costs less by as much.", "This functional tends to spread electrons that may really be localised, with a distortion and a deep level, and no starting structure was made to localise a single one.", "Only the neutral defect was calculated, though in a crystal with a gap a charged one may cost less.", "The values leave out spin–orbit coupling.", "The remaining notes are on the crystal's structure and ground state.", "Without spin–orbit coupling, a narrow gap in r²SCAN+rVV10 of a compound of Sb, Te, Hg or Tl can be too wide as well as too narrow.", "With spin–orbit coupling a gap in r²SCAN+rVV10 is usually too narrow, so it needn't be nearer the real one than the gap without."], "caution": "Some of these results are doubtful; see the notes after them.", "values": {"formation_energy_with_its_atom_put_in_its_element_eV": 1.93, "the_same_with_no_atom_moved_eV": 3.58, "element_as": "Si (space group Fd-3m)", "change_of_net_moment_muB": 0.0}, "structure": {"cell": {"a": 7.076, "c": 7.212}, "sites": [["In", "2c", "1/3", "2/3", 0], ["Si", "2e", 0, 0, 0.1602], ["Te", "6k", 0.3389, 0, 0.2627]], "relaxed_in": "r²SCAN+rVV10", "starting_structure": "a calculated one from the Materials Project"}, "ground_state": {"method": "r²SCAN+rVV10", "program": "dft", "energy_above_hull_meV_per_atom": 0, "magnetic_order": "none"}, "notes_on_the_results": {"notes": ["Relaxing moves the nearest atoms: 1 Si by 0.42 Å inwards; 3 Te by between 1.85 Å inwards and 0.47 Å outwards. That counts only the distance from the site, and the whole move is up to 2.32 Å. The distances that shorten by 0.4 Å or more, to under 3.6 Å, are 1 Si–Te from 3.88 to 2.54 Å, 2 Te–Te from 4.15 to 2.91 Å and 2 Te–Te from 4.05 to 3.49 Å.", "The crystal's gap in r²SCAN+rVV10 is 0.65 eV, and the vacancy leaves 2.0 electrons in the conduction band or near it. Electrons or holes crowd the band of so small a cell, and an estimate of that, 0.23 eV, has been taken off the energy. Even so, the vacancy's energy can lie 0.5 eV from a lone one's.", "A learned potential (PET-OMat) gave DFT its first guess. It also pushed the atoms around this vacancy to look for other minima, and the lowest that it reached in that way led DFT to the form that counts. Such a search can miss a still lower one. A further starting structure for DFT had a new bond between two of the vacancy's anions. That gave no clearly lower form. Also relaxed: the same site from a starting structure with bonded anions, 0.34 eV higher (its largest move is Si's 1.00 Å and its shortest new contact is Si–Te at 2.73 Å); the same site from its first guess, 0.53 eV higher (its largest move is Si's 1.16 Å and its shortest new contact is Si–Te at 2.74 Å)."]}, "run_times": {"this_property": ["The learned potential PET-OMat, relaxations of a supercell with a vacancy (59 atoms, 1 defect position): 31 s on 16 vCPUs (Intel Xeon).", "r²SCAN+rVV10 relaxation in a fixed cell, 5 runs (9 k-points): from 44 s (59 atoms, 6 steps) to 2.1 min (59 atoms, 7 steps) on 16 vCPUs (AMD EPYC), summing to 8.0 min.", "r²SCAN+rVV10 single point, 11 runs (59 atoms): from 27 s (9 k-points) to 1.8 min (3×3×3 k-mesh) on 16 vCPUs (AMD EPYC), summing to 14 min.", "r²SCAN+rVV10 single point, 2 runs (10 atoms): 16 s (162 k-points) and 22 s (54 k-points) on 4 vCPUs (AMD EPYC).", "Together these used 6.0 vCPU-hours.", "Its runs, timed or not, include those on the perfect crystal, but not any shared ones behind its element's energy."]}}